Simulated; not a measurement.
{"formula": "SrRu2Al10", "space_group": "Cmcm", "property": "relaxed structure and formation energy", "method": {"name": "r²SCAN", "program": "dft", "known_error": "On alloys and other crystals with few anions or none in our tests, it missed measured formation enthalpies by 0.05 eV per atom and volumes by 1.5% on average. Its competing phases and elements may have used any of our builds. Put on one zero, their energies agreed within 0.13 meV per atom in nine of ten, but about one magnetic run in fifty ended in another state."}, "notes": ["A learned potential took the relaxation's first steps, and DFT finished it. No distortion of lower symmetry was looked for, except any that an order of spins or orbitals brings, so the crystal may be unstable against one.", "The hull is built from a list of measured and predicted phases of these elements, in the same method. Most of those were relaxed by a learned potential and then loosely by DFT, which in a few left the potential's cell as it was.", "In our tests the cohesive energies of 22 transition metals missed by 0.4 eV per atom on average, and a compound carries its elements' errors in proportion.", "The states at the Fermi level are averaged over about 0.1 eV.", "A label such as Al1 counts that element's sites, in the structure's order.", "The formation energy is relative to fcc Sr (ferromagnetic in r²SCAN, unlike the real metal; the moments lower that metal by about 8 meV per Sr atom), hcp Ru and fcc Al.", "Our list of phases has no other structure of this formula, so none was compared."], "structure": {"cell": {"a": 9.117, "b": 10.307, "c": 9.183}, "sites": [["Sr", "4c", 0, 0.1203, 0.25], ["Ru", "8d", 0.25, 0.25, 0], ["Al", "8e", 0.229, 0, 0], ["Al", "8f", 0, 0.1636, 0.6012], ["Al", "8f", 0, 0.3775, 0.0489], ["Al", "8g", 0.1497, 0.6285, 0.25], ["Al", "8g", 0.2279, 0.3634, 0.25]], "relaxed_in": "r²SCAN", "before_relaxation": {"source": "a calculated one from the Alexandria database", "space_group": "Cmcm", "cell": {"a": 9.179, "b": 10.343, "c": 9.252}, "sites": [["Sr", "4c", 0, 0.1209, 0.25], ["Ru", "8d", 0.25, 0.25, 0], ["Al", "8e", 0.2274, 0, 0], ["Al", "8f", 0, 0.1618, 0.601], ["Al", "8f", 0, 0.3775, 0.0472], ["Al", "8g", 0.1502, 0.6281, 0.25], ["Al", "8g", 0.2258, 0.3637, 0.25]]}}, "values": {"formation_energy_eV_per_atom": -0.468, "energy_above_hull_meV_per_atom": 1, "cohesive_energy_eV_per_atom": 4.34, "band_gap_eV": 0.0, "states_at_fermi_level_per_eV_per_atom": 0.33, "unenhanced_sommerfeld_coefficient_mJ_per_K2_per_mol_of_atoms": 0.79, "density_g_per_cm3": 4.31, "volume_Å3_per_atom": 16.59, "magnetic_order": "none", "dimensions_of_bonding": 3, "is_polar": false, "nearest_neighbours_Å": {"Ru–Al": 2.58, "Al–Al": 2.6, "Sr–Al": 3.2}, "neighbours": {"Sr": "16 Al at 3.20 to 3.63 Å and 4 Ru at 3.50 Å", "Ru": "10 Al at 2.58 to 2.77 Å and 2 Sr at 3.50 Å [icosahedron]", "Al1": "2 Ru at 2.58 Å, 8 Al at 2.72 to 2.87 Å and 2 Sr at 3.34 Å", "Al2": "8 Al at 2.60 to 2.88 Å, 2 Ru at 2.62 Å and 2 Sr at 3.23 and 3.26 Å [distorted icosahedron]", "Al3": "8 Al at 2.60 to 3.07 Å, 2 Ru at 2.67 Å and 1 Sr at 3.23 Å", "Al4": "9 Al at 2.67 to 3.07 Å, 2 Ru at 2.77 Å and 1 Sr at 3.20 Å", "Al5": "2 Ru at 2.58 Å, 8 Al at 2.67 to 2.85 Å and 2 Sr at 3.25 and 3.63 Å"}, "lowest_mixture_of_other_formulas": [{"formula": "Ru4Al13", "space_group": "C2/m", "share_of_atoms": 0.523, "formation_energy_eV_per_atom": -0.57}, {"formula": "SrAl4", "space_group": "I4/mmm", "share_of_atoms": 0.385, "formation_energy_eV_per_atom": -0.26, "structure_is_from": "the Materials Project"}, {"formula": "RuAl2", "space_group": "Fddd", "share_of_atoms": 0.092, "formation_energy_eV_per_atom": -0.769, "structure_is_from": "the Materials Project"}], "energy_above_that_mixture_meV_per_atom": 1}, "notes_on_the_results": {"notes": ["No lower state came from starting with parallel or opposed spins."]}, "run_times": {"relaxation_and_ground_state": ["The learned potential PET-MAD, first guess at the structure, which DFT may not use (26 atoms): 11 s on 4 vCPUs (AMD EPYC).", "r²SCAN single point, 2 runs (26 atoms): 13 s (72 k-points, light settings) and 29 s (32 k-points, spin-polarised) on 4 vCPUs (AMD EPYC).", "r²SCAN single point, 8 runs: from 10 s to 17 s (both of those: 26 atoms, 72 k-points, spin-polarised, light settings) on 16 vCPUs (AMD EPYC), summing to 1.8 min.", "r²SCAN relaxation (26 atoms, 108 k-points, 5 steps): 17 s on 16 vCPUs (AMD EPYC).", "r²SCAN single point with band energies (26 atoms, 108 k-points, bands at 109 k-points): 22 s on 16 vCPUs (AMD EPYC).", "Together these used 43 vCPU-minutes."]}}